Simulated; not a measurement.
{"formula": "Ba4YCo3O12", "space_group": "Cm", "property": "Bader charges", "method": {"name": "r²SCAN+U (U = 2.3 eV on Co), with Bader's analysis of the density", "program": "our DFT code", "known_error": "In our tests on over 100 crystals, our DFT code's and VASP's mean charges of an element differed by 0.01 e in the median, and by about 0.3 e at most, in perchlorates, where our DFT code's match a calculation with all the electrons."}, "notes": ["Sites are numbered by element in the order of the structure's list, and are given only where an element's atoms differ by 0.05 e or more.", "A Bader charge is not an oxidation state: in a salt it's usually smaller, and in an alloy it also counts how the atoms share the space.", "Our own script averages the atoms' charges, and gives any maximum of the density on a bond between two like atoms of a non-metal or metalloid to those atoms.", "The remaining notes are on the crystal's structure and ground state.", "In our tests on oxides, the gap in r²SCAN with a U missed measured ones by 0.5 eV on average, and was about as often too wide as too narrow.", "r²SCAN+U can choose the wrong magnetic order, or give one to a crystal that really has none.", "With a U, an order of the d orbitals can distort a crystal far more than it really does."], "values": {"mean_charges_e": {"Ba": 1.61, "Y": 2.17, "Co": 1.69, "O": -1.14}, "charges_of_unlike_sites_e": {"Co1": 1.68, "Co2": 1.61, "Co3": 1.77, "O1": -1.12, "O2": -1.24, "O3": -1.05, "O4": -1.12, "O5": -1.1, "O6": -1.23, "O7": -1.18, "O8": -1.07}, "mean_basin_volumes_Å3": {"Ba": 22.3, "Y": 11.5, "Co": 6.5, "O": 12.6}}, "structure": {"cell": {"a": 9.969, "b": 5.758, "c": 10.035, "beta": 109.79}, "sites": [["Ba", "2a", 0, 0, 0], ["Ba", "2a", 0.1554, 0, 0.4587], ["Ba", "2a", 0.4137, 0, 0.2347], ["Ba", "2a", 0.5704, 0, 0.7125], ["Y", "2a", 0.2857, 0, 0.8535], ["Co", "2a", 0.6985, 0, 0.0882], ["Co", "2a", 0.7864, 0, 0.349], ["Co", "2a", 0.8696, 0, 0.6114], ["O", "2a", 0.054, 0, 0.7123], ["O", "2a", 0.5067, 0, 0.9852], ["O", "2a", 0.6845, 0, 0.4791], ["O", "2a", 0.8906, 0, 0.2228], ["O", "4b", 0.1727, 0.2833, 0.2257], ["O", "4b", 0.2375, 0.2678, 0.9823], ["O", "4b", 0.3258, 0.2677, 0.7125], ["O", "4b", 0.3982, 0.2831, 0.4755]], "relaxed_in": "r²SCAN+U (U = 2.3 eV on Co)", "starting_structure": "a guess, made by putting other elements into another crystal's structure, and relaxing or resizing it with learned potentials"}, "ground_state": {"method": "r²SCAN+U", "program": "our DFT code", "energy_above_hull_meV_per_atom": 19, "magnetic_order": "ferromagnetic"}, "notes_on_the_results": {"notes": ["The remaining notes are on the crystal's structure and ground state.", "The crystal's relaxation began in space group C2/m with 20 atoms in the primitive cell, and didn't keep that symmetry."]}, "run_times": {"this_property": ["Our DFT code, r²SCAN+U single point with Bader charges (40 atoms, 216 k-points, spin-polarised): 8.8 min on 32 vCPUs (AMD EPYC)."]}}